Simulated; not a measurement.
{"title": "SiH₃CH₃(g) → SiH₂CH₃* + H*, at the two atoms of one dimer (bare Si and bare Si) on Si(001)-2×1, strained by −3.0% in its plane", "sort": "dissociative adsorption", "process": "epitaxy on Si from the vapour, or its doping, pretreatment or contamination", "equation": "SiH₃CH₃(g) → SiH₂CH₃* + H*", "surface": "Si(001)-2×1, strained by −3.0% in its plane: rows of dimers, eight to a cell. It is clean. The site is the two atoms of one dimer (Si and Si), which are bare. In the equation, * marks a group on the surface.", "molecules": ["methylsilane"], "series": [{"series": "dissociative adsorption, as the strain changes (reaction: SiH₃CH₃(g) → SiH₂CH₃* + H*; crystal: Si; face: (001)-2×1; cover of the other sites: none; at the two atoms of one dimer (bare Si and bare Si))", "what_changes": "the strain", "here": "strained by −3.0% in its plane"}, {"series": "dissociative adsorption, as the reaction changes (crystal: Si; face: (001)-2×1; cover of the other sites: none; strain: strained by −3.0% in its plane; at the two atoms of one dimer (bare Si and bare Si))", "what_changes": "the reaction", "here": "SiH₃CH₃(g) → SiH₂CH₃* + H*"}, {"series": "dissociative adsorption, as the crystal changes (reaction: SiH₃CH₃(g) → SiH₂CH₃* + H*; face: (001)-2×1; cover of the other sites: none; site: the two atoms of one dimer; strain: strained by −3.0% in its plane)", "what_changes": "the crystal", "here": "Si, at the two atoms of one dimer (bare Si and bare Si)"}], "method": {"slab": "The slab has 7 atomic layers, and was built, before its strain, at the bulk's r²SCAN+rVV10 lattice constants. Its lowest two layers are held, as is the underside's ending of H. The top's reconstruction and cover were chosen, and weren't tested against others. For this record DFT relaxed all but the 64 held atoms of the slab's 144 (Si₁₁₂H₃₂), in a periodic cell of 14.91 by 14.91 Å at 90° (2.22 nm²) that is 27.5 Å high.", "dft": "Plane-wave PAW DFT in our DFT code, with a cutoff of 510 eV (around which the plane waves fade out), the single k-point (0.25, 0.25), Gaussian smearing of 0.02 eV and a dipole correction. Each gas is one molecule in a box, at the same cutoff. Structures were converged on r²SCAN+rVV10's own forces, to 0.03 eV/Å unless a doubt says otherwise, by our optimiser, in which a learned potential only chooses the next point. Each energy is then a single point with a search for lower electronic states, magnetic ones included. The values in HSE06-D3(BJ), rev-vdW-DF2 and RPBE are such single points on r²SCAN+rVV10's structures, and not those methods' own minima or saddles. RPBE has no dispersion term, so can put a state that dispersion binds, as it does a large adsorbed molecule, far too high.", "search": "Paths were searched with the potential PET-MAD (PET-MAD-S 1.6, learned from r²SCAN without spin), with D3(BJ) added. From 2 choices of reacting atoms it relaxed 219 poses with the bonds half made, tried to climb from 36 of them to saddles, and drove the bonds from 20 other starts, and found 16 paths, repeats included. Some of those tries were on this slab with its other bare atoms of group IV capped by H, since the potential can let them catch the fragments. A saddle from there was only a first guess on the bare slab. 3 of the lowest paths were then tried in DFT. The record gives one that runs downhill from the gas if there is one, and otherwise the lowest, preferring those without side reactions. Each saddle has a negative curvature in DFT, and was followed down on both sides. A lower path, or another reaction altogether, may exist. Any barrier between the gas and the path's start wasn't searched for in DFT.", "zero_point_terms": "They are harmonic, from the vibrations of 14 atoms at and around the reacting bonds, with all the others held. Each is for r²SCAN+rVV10's own states, and needn't suit a method whose value is between others.", "warnings": "The optimiser's points go through the program's interface for dynamics, which can warn of a trajectory's energy whenever the search jumps to an unrelated structure. A real change of electronic state at a given structure shows against its single point, and is then listed as a doubt."}, "known_errors": ["This sort of step missed our check against measurements. Against 3 measured activation energies of hydrides' and HCl's sticking on Si(001) and Ge(001), with zero-point terms added and the lowest of our mechanisms for each, r²SCAN+rVV10 was off by 0.33 eV on average (98% of their mean size), and too low in each. On the same structures the error was 0.26 eV (77%) in HSE06-D3(BJ), 0.21 eV (62%) in rev-vdW-DF2, 0.19 eV (57%) in RPBE. An apparent activation energy of sticking is only a rough measure of the saddle's energy from the gas.", "In 94 random steps of this kind, a second search with two to four times the tries found a path more than 0.1 eV lower, or one with no barrier, in 6, where barriers averaged 1.0 eV. Six slower ones hadn't ended, and neither search can find a mechanism that wasn't among its routes.", "On our structures, mostly of non-metals, VASP's single points repeated 133 of r²SCAN+rVV10's barriers to 0.008 eV on average (1% of their mean size), and 159 reaction energies to 0.012 eV (1%). A finer k-mesh moved such values by under 0.01 eV on average (under 1%), and by 0.17 eV at most.", "Energies are electronic ones, extrapolated to no smearing, with no zero-point, thermal or entropy terms and no spin–orbit coupling. They hold for this slab and coverage, and the slab's size wasn't varied for this case."], "reacting_bonds": {"site_and_mechanism": "SiH₂CH₃ goes to a surface Si atom and H to the other", "bonds_to_form": ["Si145–Si11", "H150–Si12"], "bonds_to_break": ["Si145–H150"]}, "outcome": "One saddle was found on the path.", "values": [{"quantity": "barrier", "definition": "The energy of the saddle less that of the path's start.", "eV": {"r²SCAN+rVV10": 0.32, "HSE06-D3(BJ)": 0.37, "rev-vdW-DF2": 0.39, "RPBE": 0.38}, "agreement": "The slab's 3 methods with dispersion span 0.07 eV, or 22% of r²SCAN+rVV10's value.", "zero_point_term_to_add_eV": {"r²SCAN+rVV10": -0.02}}, {"quantity": "saddle's energy from the gas", "definition": "The energy of the saddle less that of the reactants apart. It's negative where the saddle lies below the gas's level.", "eV": {"r²SCAN+rVV10": -0.26, "HSE06-D3(BJ)": -0.34, "rev-vdW-DF2": -0.13, "RPBE": 0.35}, "agreement": "The slab's 3 methods with dispersion agree on the sign, and span 0.21 eV, or 81% of r²SCAN+rVV10's value. RPBE, without dispersion, has the opposite sign to r²SCAN+rVV10.", "zero_point_term_to_add_eV": {"r²SCAN+rVV10": 0.01}}, {"quantity": "reverse barrier", "definition": "The energy of the saddle less that of the path's end.", "eV": {"r²SCAN+rVV10": 2.04, "HSE06-D3(BJ)": 2.05, "rev-vdW-DF2": 1.94, "RPBE": 1.91}, "agreement": "The slab's 3 methods with dispersion span 0.11 eV, or 5% of r²SCAN+rVV10's value.", "zero_point_term_to_add_eV": {"r²SCAN+rVV10": -0.04}}, {"quantity": "adsorption energy", "definition": "The energy of the path's start less that of the reactants apart. It's negative where the gas binds, before it reacts. Only places near the reacting sites were searched.", "eV": {"r²SCAN+rVV10": -0.58, "HSE06-D3(BJ)": -0.71, "rev-vdW-DF2": -0.52, "RPBE": -0.03}, "agreement": "The slab's 3 methods with dispersion agree on the sign, and span 0.19 eV, or 33% of r²SCAN+rVV10's value.", "zero_point_term_to_add_eV": {"r²SCAN+rVV10": 0.03}}, {"quantity": "reaction energy", "definition": "The energy of the path's end less that of the reactants apart. It's negative where the step releases energy. The product is the minimum in which this path ends, and may not be the lowest.", "eV": {"r²SCAN+rVV10": -2.29, "HSE06-D3(BJ)": -2.39, "rev-vdW-DF2": -2.07, "RPBE": -1.56}, "agreement": "The slab's 3 methods with dispersion agree on the sign, and span 0.32 eV, or 14% of r²SCAN+rVV10's value. RPBE, without dispersion, has the same sign as r²SCAN+rVV10.", "zero_point_term_to_add_eV": {"r²SCAN+rVV10": 0.04}}], "rate_constants": {"about": "log₁₀ of rates in s⁻¹ over one saddle at one site, by harmonic transition-state theory. Each takes its method's energies, and r²SCAN+rVV10's quantum vibrations of the atoms that the zero-point terms cover, with those under 50 cm⁻¹ raised to that. The spread is that of the methods with dispersion. It isn't the whole error, since tunnelling, other paths, anharmonic motion and the other atoms' entropy are left out. None is given where a barrier is too low for the theory, or from a molecule that the method binds by under 3kT. They haven't been checked against measurements, and aren't rates of growth or etching.", "tables": [{"of": "From the gas over the saddle. It's for a free site and an ideal gas at 1 Torr, and holds while adsorbed molecules mostly desorb again. None is given where they would mostly fill the site.", "rates": [{"celsius": 400, "log10_per_second": {"r²SCAN+rVV10": 3.4, "HSE06-D3(BJ)": 4.0, "rev-vdW-DF2": 2.4, "RPBE": -1.1}, "spread_in_decades": 1.6}, {"celsius": 600, "log10_per_second": {"r²SCAN+rVV10": 3.1, "HSE06-D3(BJ)": 3.6, "rev-vdW-DF2": 2.4, "RPBE": -0.4}, "spread_in_decades": 1.2}, {"celsius": 800, "log10_per_second": {"r²SCAN+rVV10": 3.0, "HSE06-D3(BJ)": 3.4, "rev-vdW-DF2": 2.4, "RPBE": 0.1}, "spread_in_decades": 1.0}, {"celsius": 1000, "log10_per_second": {"r²SCAN+rVV10": 2.9, "HSE06-D3(BJ)": 3.3, "rev-vdW-DF2": 2.4, "RPBE": 0.5}, "spread_in_decades": 0.9}]}, {"of": "From the path's start over the saddle. The molecule can desorb instead, so this doesn't rank gases by how readily they react.", "rates": [{"celsius": 400, "log10_per_second": {"r²SCAN+rVV10": 10.0, "HSE06-D3(BJ)": 9.7, "rev-vdW-DF2": 9.5, "RPBE": null}, "spread_in_decades": 0.5}, {"celsius": 600, "log10_per_second": {"r²SCAN+rVV10": 10.5, "HSE06-D3(BJ)": 10.3, "rev-vdW-DF2": 10.2, "RPBE": null}, "spread_in_decades": 0.3}, {"celsius": 800, "log10_per_second": {"r²SCAN+rVV10": 10.9, "HSE06-D3(BJ)": 10.7, "rev-vdW-DF2": 10.6, "RPBE": null}, "spread_in_decades": 0.3}, {"celsius": 1000, "log10_per_second": {"r²SCAN+rVV10": 11.1, "HSE06-D3(BJ)": 10.9, "rev-vdW-DF2": 10.8, "RPBE": null}, "spread_in_decades": 0.3}]}, {"of": "Backwards from the path's end over the saddle.", "rates": [{"celsius": 400, "log10_per_second": {"r²SCAN+rVV10": -2.2, "HSE06-D3(BJ)": -2.3, "rev-vdW-DF2": -1.5, "RPBE": -1.2}, "spread_in_decades": 0.8}, {"celsius": 600, "log10_per_second": {"r²SCAN+rVV10": 1.3, "HSE06-D3(BJ)": 1.2, "rev-vdW-DF2": 1.8, "RPBE": 2.0}, "spread_in_decades": 0.6}, {"celsius": 800, "log10_per_second": {"r²SCAN+rVV10": 3.4, "HSE06-D3(BJ)": 3.4, "rev-vdW-DF2": 3.9, "RPBE": 4.0}, "spread_in_decades": 0.5}, {"celsius": 1000, "log10_per_second": {"r²SCAN+rVV10": 4.9, "HSE06-D3(BJ)": 4.9, "rev-vdW-DF2": 5.3, "RPBE": 5.4}, "spread_in_decades": 0.4}]}]}, "notes": ["HSE06-D3(BJ)'s values are less sure, since the program warned of the surface before the step, the path's start, the saddle and the path's end (dispersion reference change)."], "states": {"about": "All of these are r²SCAN+rVV10's, unless a key names another method. An atom's number is its place in the cell, and a bonded neighbour is any atom within about 1.3 times the sum of the covalent radii, which at a saddle can be a mere contact. Energies count from the surface before the step, with any arriving gas far away. An imaginary wavenumber is from DFT's curvature along a direction that the optimiser's model gave, so its size is a lower limit. Stiff vibrations are the harmonic ones above 1300 cm⁻¹, of the atoms around the reacting bonds alone. Bader's charges are left out where their basins were doubtful, and on a slab with covalent bonds between like atoms, where their signs can mislead. Löwdin's are on another scale, and are too positive by the electrons that their orbitals miss, as their mean shows. A slab's gap and edges are those of the whole thin slab at its k-points, surface states and underside included, so they aren't the material's own. Those points omit Γ, so they can overstate even the slab's gap, and serve only to compare states. Where a molecule has no bound empty level, its LUMO is a state of its box. The dipole is the whole cell's, and is positive where its positive end is on top.", "in_order": [{"state": "the surface before the step", "is": "a minimum", "bonded_neighbours_Å": {"Si11": "Si12 2.34, Si23 2.37, Si27 2.37", "Si12": "Si24 2.30, Si28 2.30, Si11 2.34"}, "loewdin_charges_e": {"Si11": -0.12, "Si12": 0.26, "mean of all atoms": 0.04}, "gap_eV": {"r²SCAN+rVV10": 0.88, "HSE06-D3(BJ)": 1.29}, "band_edges_from_the_vacuum_eV": {"r²SCAN+rVV10": {"highest_filled": -5.46, "lowest_empty": -4.58}, "HSE06-D3(BJ)": {"highest_filled": -5.64, "lowest_empty": -4.36}}, "dipole_e_Å": -0.28}, {"state": "the arriving gas", "is": "a molecule of SiCH₆", "lengths_Å": {"Si145–H150": 1.48}, "stiff_vibrations_per_cm": [1457, 1458, 2216, 2217, 2221, 3039, 3117, 3118], "bonded_neighbours_Å": {"Si145": "H152 1.48, H151 1.48, H150 1.48, C146 1.87", "H150": "Si145 1.48"}, "loewdin_charges_e": {"Si145": 0.74, "H150": -0.1, "mean of all atoms": 0.04}, "homo_lumo_gap_eV": {"r²SCAN+rVV10": 8.06, "HSE06-D3(BJ)": 8.33}}, {"state": "the path's start", "is": "a minimum", "energy_eV": -0.58, "lengths_Å": {"Si145–Si11": 3.8, "H150–Si12": 1.76, "Si145–H150": 1.56}, "stiff_vibrations_per_cm": [1436, 1447, 1849, 2234, 2271, 3027, 3109, 3127], "bonded_neighbours_Å": {"Si11": "Si27 2.37, Si23 2.37, Si12 2.39", "Si12": "H150 1.76, Si28 2.32, Si24 2.32, Si11 2.39", "Si145": "H151 1.48, H152 1.48, H150 1.56, C146 1.85", "H150": "Si145 1.56, Si12 1.76"}, "loewdin_charges_e": {"Si11": -0.2, "Si12": 0.25, "Si145": 0.85, "H150": -0.1, "mean of all atoms": 0.04}, "gap_eV": {"r²SCAN+rVV10": 0.9, "HSE06-D3(BJ)": 1.31}, "dipole_e_Å": 0.26}, {"state": "the saddle", "is": "a saddle", "energy_eV": -0.26, "lengths_Å": {"Si145–Si11": 2.77, "H150–Si12": 1.58, "Si145–H150": 1.78}, "angles_deg": {"H150–Si145–Si11": 81, "Si145–H150–Si12": 114}, "imaginary_wavenumber_per_cm": 168, "stiff_vibrations_per_cm": [1432, 1449, 1784, 2130, 2202, 3016, 3093, 3136], "bonded_neighbours_Å": {"Si11": "Si27 2.34, Si23 2.35, Si12 2.39, Si145 2.77", "Si12": "H150 1.58, Si28 2.33, Si24 2.33, Si11 2.39, Si145 2.82", "Si145": "H151 1.48, H152 1.50, H150 1.78, C146 1.86, Si11 2.77, Si12 2.82", "H150": "Si12 1.58, Si145 1.78"}, "loewdin_charges_e": {"Si11": -0.18, "Si12": 0.21, "Si145": 0.81, "H150": -0.05, "mean of all atoms": 0.04}, "gap_eV": {"r²SCAN+rVV10": 0.92, "HSE06-D3(BJ)": 1.31}, "dipole_e_Å": 0.07}, {"state": "the path's end", "is": "a minimum", "energy_eV": -2.29, "lengths_Å": {"Si145–Si11": 2.34, "H150–Si12": 1.49, "Si145–H150": 4.18}, "stiff_vibrations_per_cm": [1448, 1449, 2159, 2161, 2199, 3018, 3097, 3110], "bonded_neighbours_Å": {"Si11": "Si27 2.33, Si23 2.34, Si145 2.34, Si12 2.40", "Si12": "H150 1.49, Si24 2.33, Si28 2.34, Si11 2.40", "Si145": "H152 1.49, H151 1.49, C146 1.87, Si11 2.34", "H150": "Si12 1.49"}, "loewdin_charges_e": {"Si11": 0.01, "Si12": 0.16, "Si145": 0.62, "H150": -0.04, "mean of all atoms": 0.04}, "gap_eV": {"r²SCAN+rVV10": 0.91, "HSE06-D3(BJ)": 1.33}, "dipole_e_Å": -0.08}]}, "structures": {"about": "Positions in Å of the reacting groups and the atoms that hold them, with the vacuum along +z. The slab is periodic in its plane, so two bonded atoms may be printed a cell apart. The minima and saddles are r²SCAN+rVV10's.", "the path's start": "Si11 7.98 7.45 15.53; Si12 10.29 7.46 14.90; Si23 7.55 5.72 13.98; Si24 11.08 5.49 13.95; Si27 7.55 9.19 13.98; Si28 11.08 9.43 13.96; Si145 10.95 7.69 17.89; C146 10.17 6.19 18.64; H147 10.05 6.36 19.72; H148 9.19 6.01 18.21; H149 10.79 5.31 18.50; H150 11.23 7.39 16.38; H151 10.13 8.91 17.91; H152 12.34 7.95 18.35", "the saddle": "Si11 8.04 7.45 15.39; Si12 10.39 7.46 14.96; Si23 7.55 5.66 13.95; Si24 11.08 5.47 13.96; Si27 7.55 9.24 13.96; Si28 11.08 9.45 13.95; Si145 9.60 7.67 17.66; C146 8.82 6.16 18.40; H147 9.02 6.16 19.48; H148 7.75 6.12 18.22; H149 9.27 5.26 17.98; H150 10.90 7.47 16.46; H151 8.95 9.00 17.73; H152 10.87 7.87 18.43", "the path's end": "Si11 8.17 7.45 15.23; Si12 10.56 7.45 15.19; Si23 7.56 5.64 13.89; Si24 11.08 5.53 13.98; Si27 7.55 9.28 13.92; Si28 11.08 9.38 13.98; Si145 6.98 7.29 17.24; C146 7.05 5.54 17.89; H147 6.52 5.45 18.84; H148 6.58 4.85 17.19; H149 8.08 5.21 18.05; H150 11.11 7.45 16.58; H151 5.57 7.67 16.94; H152 7.52 8.26 18.23"}, "run_times": ["relaxations with the learned potential PET-MAD and D3(BJ) (144 atoms): 42 s on 8 vCPUs (AMD EPYC).", "r²SCAN+rVV10 relaxation in our DFT code, with the learned potential PET-MAD choosing the steps, 5 runs (144 to 152 atoms): 58 to 150 s each on 16 vCPUs (AMD EPYC, Intel Xeon).", "r²SCAN+rVV10 single point in our DFT code, with a search for lower electronic states, 8 runs (144 to 152 atoms): 116 to 303 s each on 16 vCPUs (AMD EPYC).", "search for the step's paths with the learned potential PET-MAD and D3(BJ), 2 runs (152 to 166 atoms): 1,914 to 5,633 s each on 16 vCPUs (AMD EPYC).", "r²SCAN+rVV10 relaxation of a molecule in our DFT code, with the learned potential PET-MAD choosing the steps (8 atoms): 19 s on 8 vCPUs (AMD EPYC).", "r²SCAN+rVV10 single point of a molecule in our DFT code, with a search for lower electronic states (8 atoms): 18 s on 8 vCPUs (AMD EPYC).", "r²SCAN+rVV10 search for saddles and their ends in our DFT code, with the learned potential PET-MAD choosing the steps (152 atoms): 909 s on 16 vCPUs (AMD EPYC).", "rev-vdW-DF2 single point of a molecule in our DFT code, with a search for lower electronic states (8 atoms): 14 s on 8 vCPUs (AMD EPYC).", "RPBE single point of a molecule in our DFT code, with a search for lower electronic states (8 atoms): 9 s on 8 vCPUs (AMD EPYC).", "HSE06-D3(BJ) single point of a molecule in our DFT code, with a search for lower electronic states (8 atoms): 14 s on 8 vCPUs (AMD EPYC).", "rev-vdW-DF2 single point in our DFT code, with a search for lower electronic states (144 atoms): 62 s on 16 vCPUs (AMD EPYC).", "RPBE single point in our DFT code, with a search for lower electronic states (144 atoms): 51 s on 16 vCPUs (AMD EPYC).", "HSE06-D3(BJ) single point in our DFT code, with a search for lower electronic states (144 atoms): 19 s on one H200.", "rev-vdW-DF2 single points on 3 structures in our DFT code, with a search for lower electronic states (152 atoms): 300 s on 16 vCPUs (AMD EPYC).", "RPBE single points on 3 structures in our DFT code, with a search for lower electronic states (152 atoms): 233 s on 16 vCPUs (AMD EPYC).", "HSE06-D3(BJ) single points on 3 structures in our DFT code, with a search for lower electronic states (152 atoms): 64 s on one H200.", "r²SCAN+rVV10 force constants by finite differences in our DFT code, 4 runs (144 to 152 atoms): 395 to 1,975 s each on 16 vCPUs (AMD EPYC, Intel Xeon).", "r²SCAN+rVV10 force constants by finite differences in our DFT code (8 atoms): 98 s on 8 vCPUs (AMD EPYC)."]}